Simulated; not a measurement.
{"fragment": "AlCl3I", "formula": "AlCl3I", "face": "Al₃Sc(111)", "about": "Part of a network of reactions for the thermal atomic layer deposition of Al3Sc on itself. The slab was cut from the crystal at rev-vdW-DF2's lattice (a = 4.094 Å), and is 7.3 Å thick, with its lowest 50% of atoms held and Al and Sc outermost. In rev-vdW-DF2 it had the lowest surface energy of 9 endings of 5 low-index faces that aren't polar, each in its smallest cell, at chemical potentials midway between those of the film's equilibria with its two neighbouring solids. In rev-vdW-DF2's tests of this slab with Cl, CO and an adatom, a finer k-mesh than the energies' moved an energy of adsorption by up to 0.03 eV (2.3%), a wider cell (where the site was the same) by 0.04 eV (2.8%), and more held layers by 0.11 eV (7.6%), where the percentages are of those energies' mean size.", "method": "Plane-wave PAW DFT. rev-vdW-DF2 made the structures and vibrations, from starts that learned potentials proposed, and r²SCAN+rVV10, optB88-vdW and RPBE are single points on those structures. optB88-vdW is close kin to rev-vdW-DF2, so their agreement shows little, and RPBE has no dispersion, so it binds large fragments too weakly. A star marks what is adsorbed. Each fragment is alone in its cell on a clean face, where a film that grows is crowded and rough. Energies are electronic, with no zero-point energy unless they say so. The slab is Al48Sc16, with its lowest 32 atoms held, in a cell of 1.16 nm² by 25 Å, with a dipole correction. Its k-mesh is 2×2 shifted for structures and 3×3 shifted for energies, which are extrapolated from a Gaussian smearing of 0.2 eV. Each energy had a search for lower electronic states. rev-vdW-DF2's also tested for a magnet, and the other methods have spin only where it found one. Free molecules and solids were relaxed in rev-vdW-DF2 too, in cells and meshes of their own, and each method has one cutoff for them and the slab. Atoms count as bonded within 1.22 times the sum of their covalent radii plus 0.1 Å, and hollows of different stacking aren't told apart. Wavenumbers are with the slab held still, so by the reduced mass the stretch of a bond to one of its atoms is too low, by up to about half where that atom is much the lighter.", "search": "The learned potential PET-MAD relaxed 112 starts, which were made by docking it at random sites. It then tried 96 changes to the lowest. Another learned potential relaxed 144 more starts. DFT relaxed 5 of the proposed structures.", "known_errors": ["Against 9 binding energies of H, O and small molecules on Ru, Rh and Ir, derived from measurements, the mean absolute error was 0.33 eV (29% of the mean size) in rev-vdW-DF2, 0.49 (43%) in r²SCAN+rVV10, 0.33 (29%) in optB88-vdW and 0.29 (25%) in RPBE. In rev-vdW-DF2, all of them were too strong. RPBE's error is mostly that of NH₃ and two alkanes, which it binds too weakly or not at all. In rev-vdW-DF2, 7 differences between them of over 0.2 eV (0.61 on average) were 25% off, and 100% had the right sign. So rev-vdW-DF2 missed our pass mark (0.2 eV and 25%, with differences under 50% off and 85% right in sign). Trends between faces are barely tested. No measured case had a halogen, a precursor or a large ligand, or was on Mo or a compound.", "In all 26 whole reactions that were checked against tabulated enthalpies (of metal halides, carbonyls and RuO₄), all four methods put the way from the gaseous precursor to the film too far uphill, by a mean 1.6 to 1.9 eV a molecule (47% to 57% of the mean size). Their spread doesn't show this error, and how it's shared among the steps is unknown.", "A random 75 early fragments were searched again, about three times as hard and from another seed. In rev-vdW-DF2 that found a state over 0.1 eV lower (3% of a mean formation energy) in 6 of them, by at most 0.8 eV. The larger ones among them had had about 50 to 65 starts on PET-MAD, where later ones have 112."], "first_starts_that_became_something_else_on_PET-MAD": {"AlCl2I* + Cl*": 68, "AlCl3* + I*": 21, "AlCl2* + Cl* + I*": 5, "AlClI* + 2 Cl*": 1}, "formation_energy_eV": {"reaction": "Al(solid) + 3 HCl(g) + HI(g) → AlCl3I* + 2 H2(g)", "rev-vdW-DF2": -6.06, "r²SCAN+rVV10": -6.28, "optB88-vdW": -6.49, "RPBE": -4.73, "range": "1.76 eV, 30% of their mean size (0.43 eV without RPBE)", "signs": "agree"}, "in_rev-vdW-DF2": {"bonded": "Cl to 1 Sc; I to 1 Sc", "bonds_to_the_slab_Å": {"Cl4–Sc(s)": [2.66], "I5–Sc(s)": [3.14]}, "own_bonds_Å": {"Al1–Cl2": 2.13, "Al1–Cl3": 2.1, "Al1–Cl4": 2.21, "Al1–I5": 2.69}, "bader_charge_e": -0.79, "bader_charges_e": {"Al1": 2.32, "Cl2": -0.82, "Cl3": -0.79, "Cl4": -0.82, "I5": -0.68}, "work_function_eV": {"clean": 4.43, "with_it": 5.16}, "d_band_centre_of_the_bonded_atoms_when_clean_eV": 1.95, "largest_move_of_a_slab_atom_Å": 0.21, "wavenumbers_cm-1": "19 28 34 45 51 70 86 98 119 139 173 233 348 452 549", "poses_and_their_eV_above_it_on_the_structures_mesh": [["Cl to 1 Sc; I to 1 Sc", 0.0], ["Cl to 1 Sc; I to 1 Sc", 0.02], ["Cl to 1 Sc; I to 1 Sc", 0.06], ["Cl to 1 Sc (×2); I to 1 Sc", 0.07]], "structure_Å": "Al1 0.00 0.00 3.58; Cl2 1.86 0.95 3.16; Cl3 -0.50 -0.26 5.61; Cl4 -1.63 1.12 2.60; I5 0.03 -2.51 2.63; Sc(s) -1.61 1.49 -0.04; Sc(s) 1.25 -3.47 -0.09"}, "run_times": ["a search for a fragment's poses with the learned potential PET-MAD (69 atoms): 538 s on 16 vCPUs (AMD EPYC).", "relaxations with a learned potential, and not DFT (69 atoms): 9 s on one shared H100.", "rev-vdW-DF2 relaxation of a slab, 6 runs (64 to 69 atoms): 17 to 163 s each on 16 vCPUs (AMD EPYC).", "rev-vdW-DF2 single point on a slab, with a search for lower electronic states, 3 runs (64 to 69 atoms): 14 to 163 s each on 16 vCPUs (AMD EPYC).", "r²SCAN+rVV10 single point on a slab, with a search for lower electronic states, 2 runs (64 to 69 atoms): 59 to 111 s each on 16 vCPUs (AMD EPYC).", "optB88-vdW single point on a slab, with a search for lower electronic states, 2 runs (64 to 69 atoms): 23 to 33 s each on 16 vCPUs (AMD EPYC).", "RPBE single point on a slab, with a search for lower electronic states, 2 runs (64 to 69 atoms): 12 to 30 s each on 16 vCPUs (AMD EPYC).", "rev-vdW-DF2 force constants of an adsorbate by finite differences in the DFT code (69 atoms): 368 s on 16 vCPUs (AMD EPYC)."]}